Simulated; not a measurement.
{"formula": "ZrNbMn2", "space_group": "P4/mmm", "property": "magnetic ground state among collinear orders", "method": {"name": "r²SCAN", "program": "dft", "known_error": "On metals of V to Ni other than oxides and halides in our tests, it told rightly whether a magnet has a net moment or is an antiferromagnet in 82 of 96, made strong magnets' net moments 14% too large on average, and gave moments to 13 of 22 that have no magnetic order. Its competing phases and elements may have used any of our builds. Put on one zero, their energies agreed within 0.13 meV per atom in nine of ten, but about one magnetic run in fifty ended in another state."}, "notes": ["The moments are spins alone, and a site's is that within a sphere whose radius is about 0.4 of its atom's shortest bond.", "Moments that are too large can reverse the polarisation's sign, as they do in iron.", "In our tests r²SCAN made most magnetic metals' net moments too large, a few by over half. A weak moment can be several times too large, and even a large one may not be real.", "r²SCAN's large moments on Mn made several metals' volumes over 5% too large in our tests."], "caution": "Some of these results are doubtful; see the notes after them.", "values": {"magnetic_order": "ferrimagnetic", "kind_of_order_is_decided_in_this_method": true, "net_moment_μB_per_formula_unit": 3.92, "magnetisation_T": 0.66, "site_moments_μB": {"Zr": -0.67, "Nb": -1.04, "Mn": 3.21}, "spin_polarisation_at_fermi_level_percent": -27, "list_of_orders": [{"order": "parallel spins on Mn with Zr and Nb opposed", "energy_meV_per_magnetic_atom": 0}, {"order": "spins opposed in all of the Mn–Nb pairs at 2.68 Å, none of the Mn–Mn pairs at 2.92 Å, none at 3.19 Å and all at 3.94 Å", "energy_meV_per_magnetic_atom": 92}, {"order": "spins opposed in all of the Mn–Mn pairs at 2.92 Å, none at 3.19 Å and all at 3.94 Å (no moment on Nb)", "energy_meV_per_magnetic_atom": 216}]}, "structure": {"cell": {"a": 3.185, "c": 6.861}, "sites": [["Zr", "1a", 0, 0, 0], ["Nb", "1b", 0, 0, 0.5], ["Mn", "2h", 0.5, 0.5, 0.2875]], "relaxed_in": "r²SCAN", "starting_structure": "a calculated one from the Alexandria database"}, "ground_state": {"method": "r²SCAN", "program": "dft", "energy_above_hull_meV_per_atom": 157}, "notes_on_the_results": {"notes": ["By their coarse meshes of k-points, the list's energies can be several meV off.", "The polarisation is averaged over about 0.1 eV, and is negative since it favours the minority spin.", "Another structure of this formula, one built by analogy with a form of ZrNbTc₂, in space group I4/mmm, lies 30 meV per atom below the crystal.", "This is the lowest state found from 31 collinear starts. The list's distances and energies, per Mn, are from rougher runs with fewer k-points, on one structure close to the final one. With the two compared states relaxed and with the full k-points, the best other state whose large spins aren't parallel lies 87 meV per Mn higher. The list leaves out further states, from +340 up."]}}